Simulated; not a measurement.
{"formula": "Bi3TeCl7", "space_group": "P3m1", "property": "band gap", "method": {"name": "HSE06, without phonons or spin–orbit coupling, but for the values that name the coupling", "program": "dft", "known_error": "In our tests on 56 compounds of Tl, Pb or Bi, HSE06 without spin–orbit coupling missed the measured gap by 0.5 eV on average, and was usually too wide."}, "notes": ["The change that spin–orbit coupling makes to the gap is from HSE06 made self-consistent with it.", "In our tests on 16 gaps under 4 eV, HSE06 with the coupling was 0.2 eV narrower than measured on average, and it can be 1 eV narrower in an ionic crystal."], "structure": {"cell": {"a": 8.133, "c": 6.244}, "sites": [["Bi", "3d", 0.165, 0.835, 0], ["Te", "1a", 0, 0, 0.3044], ["Cl", "1b", "1/3", "2/3", 0.7227], ["Cl", "3d", 0.4912, 0.5088, 0.2367], ["Cl", "3d", 0.8358, 0.1642, 0.7637]], "relaxed_in": "r²SCAN+rVV10", "starting_structure": "a calculated one, made by putting other elements into a structure from the Materials Project or the Crystallography Open Database and relaxing it with the learned potential PET-OMat"}, "values": {"band_gap_eV": 3.06, "gap_type": "indirect", "valence_top_at": "H", "conduction_bottom_at": "A", "least_direct_gap_eV": 3.44, "least_direct_gap_at": "A", "band_gap_with_spin_orbit_eV": 2.08, "least_direct_gap_with_spin_orbit_eV": 2.5}, "ground_state": {"method": "r²SCAN+rVV10", "program": "dft", "energy_above_hull_meV_per_atom": 47, "band_gap_eV": 2.61, "band_gap_with_spin_orbit_eV": 1.71, "magnetic_order": "none"}, "run_times": {"this_property": ["HSE06 single point with band energies, 2 runs (11 atoms): 27 s (12 k-points, bands at 2 k-points) and 45 s (36 k-points, bands at 4 k-points) on 16 vCPUs (Intel Xeon).", "HSE06+SOC single point with band energies (11 atoms, 12 k-points, bands at 2 k-points): 3.9 min on 16 vCPUs (Intel Xeon).", "Together these used 81 vCPU-minutes."]}}